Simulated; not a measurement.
{"formula": "CsO3", "space_group": "P2_1/c", "property": "altermagnetism and spin splitting", "method": {"name": "r²SCAN", "program": "dft", "known_error": "Its classing of a given order agreed with a second analysis for all 137 antiferromagnets in our tests, and r²SCAN overstated the largest splitting by 40% in the one metal that we set against photoemission (Yang et al., arXiv:2405.12575)."}, "notes": ["These values belong to the calculated collinear order, which may well not be the real one, and another order would have others.", "A mean splitting is over a k-mesh with points where symmetry allows no splitting, which in our tests made it typically 5% too low, and can hide most of a small one.", "The remaining notes are on the crystal's structure and ground state.", "r²SCAN can choose the wrong magnetic order, or give one to a crystal that really has none."], "caution": "Some of these results are doubtful; see the notes after them.", "values": {"is_altermagnet": true, "largest_spin_moment_within_a_sphere_μB": 0.29, "wave_type": "d", "mean_splitting_in_the_top_1_eV_of_filled_states_eV": 0.005, "mean_splitting_in_the_bottom_1_eV_of_empty_states_eV": 0.003, "largest_splitting_in_those_filled_states_eV": 0.021, "is_clearly_below_other_sorts_of_order": false, "best_other_order_less_best_altermagnet_meV_per_magnetic_atom": 0.0}, "structure": {"cell": {"a": 6.687, "b": 6.301, "c": 9.037, "beta": 120.76}, "sites": [["Cs", "4e", 0.2394, 0.2422, 0.087], ["O", "4e", 0.0884, 0.5711, 0.7892], ["O", "4e", 0.258, 0.7158, 0.8713], ["O", "4e", 0.3198, 0.7458, 0.0372]], "relaxed_in": "r²SCAN", "starting_structure": "a calculated one from the Materials Project"}, "ground_state": {"method": "r²SCAN", "program": "dft", "energy_above_hull_meV_per_atom": 52, "magnetic_order": "antiferromagnetic", "kind_of_order_is_decided_in_this_method": false}, "notes_on_the_results": {"notes": ["In the calculated order, spins are parallel out to 2.25 Å, and opposed in all of the O1–O2 pairs at 3.01 Å and in all of the O2–O3 pairs at 3.26 Å. An element's sites are numbered as they come in the structure. The real crystal's pattern can be another.", "It is an altermagnet, of d-wave type. No translation or inversion takes one spin's atoms to the other's, but a twofold screw rotation does. So the two spins' bands are split, with a sign that changes across two surfaces through Γ. Of the orders that were searched, the best that isn't an altermagnet lies within 0.5 meV per O of it, which is too close to rank. That compares the best order of each sort on the structure and k-points of the search's rougher runs, and so leaves out what each gains by relaxing. An order that alternates from cell to cell is no altermagnet. For each of the 7 distinct ways to double the cell, the one that is most like this order was also run, with no atom moved from this order's own relaxed structure. The lowest of those, which alternates across the (1 0 −1) planes, lies within 0.5 meV per O of it, which is too close to rank. The energy that is given for the best other order counts the lowest of the doubled cells too.", "The splittings leave out spin–orbit coupling, and are between each band and the same band of the other spin at its k-point. The largest splitting found in the top 1 eV of the filled states is 0.021 eV, between −0.08 and −0.06 eV from the valence top, at a point near k = (0.45, 0.25, −0.2). Bands are paired in order of energy, which understates a splitting where they cross. Here k is in the reciprocal axes of the conventional cell.", "The remaining notes are on the crystal's structure and ground state.", "The magnetic order is undecided, since the lowest states are too close to rank with confidence.", "The gap depends on the order: in r²SCAN and on the same k-points, another state, with a net moment of 0.5 μB per formula unit, has a gap that is 0.08 eV narrower.", "Where a spin is spread over several atoms, as here, the gap in r²SCAN was typically about half of HSE06's in our tests."]}, "run_times": {"this_property": ["r²SCAN single point, 8 runs (spin-polarised): from 14 s to 27 s (both of those: 32 atoms, 48 k-points) on 16 vCPUs (AMD EPYC), summing to 2.8 min."]}}